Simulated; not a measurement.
{"formula": "Ba3CaPu2O9", "space_group": "P321", "property": "relaxed structure and formation energy", "method": {"name": "r²SCAN+U (U = 1 eV on Pu)", "program": "dft", "known_error": "On 18 oxides and halides of Np and Pu in our tests, each left out of the fit of its elements' energies, it missed measured formation enthalpies by 0.04 eV per atom on average, but, partly against estimated enthalpies, it put some halides 0.05 to 0.27 too low."}, "notes": ["A learned potential took the relaxation's first steps, and DFT finished it. No distortion of lower symmetry was looked for, except any that an order of spins or orbitals brings, so the crystal may be unstable against one.", "The values with spin–orbit coupling rest on a further run, with no atom moved and the spins started along c. All the others leave it out.", "The hull is built from a list of measured and predicted phases of these elements, in the same method. Most of those were relaxed by a learned potential and then loosely by DFT, which in a few left the potential's cell as it was.", "The energies of the metals with a U, and of O₂, F₂ and Cl₂, each have a shift that is fitted to measured formation enthalpies.", "The density takes Pu's mass number as 244.", "A label such as Ba1 counts that element's sites, in the structure's order.", "The formation energy is relative to bcc Ba, fcc Ca, Pu's fitted energy and O₂'s fitted energy.", "Our list of phases has no other structure of this formula, so none was compared.", "The moments on plutonium are the spins alone, without the orbital moment, which opposes the spin and is usually as large or larger. The real moments on plutonium, and their order, may be quite different, or they may vanish.", "Plutonium has no stable isotope, so this crystal is radioactive.", "Its gap is called direct or indirect in the zone of the magnetic cell, which is twice as large as the crystal's primitive cell and folds its bands.", "The formation energy isn't corrected for spin–orbit coupling.", "In our tests on NpO₂ and PuO₂, the gap in r²SCAN+U was 0.9 to 1.4 eV too narrow (against the measured gaps in McCleskey et al., J. Appl. Phys. 113, 013515, 2013).", "r²SCAN+U can choose the wrong magnetic order, or give one to a crystal that really has none."], "caution": "Some of these results are doubtful; see the notes after them.", "structure": {"cell": {"a": 6.145, "c": 7.529}, "sites": [["Ba", "1a", 0, 0, 0], ["Ba", "2d", "1/3", "2/3", 0.3498], ["Ca", "1b", 0, 0, 0.5], ["Pu", "2d", "1/3", "2/3", 0.8354], ["O", "3e", 0.4452, 0, 0], ["O", "6g", 0.131, 0.7809, 0.6771]], "relaxed_in": "r²SCAN+U (U = 1 eV on Pu)", "before_relaxation": {"source": "a calculated one from the Alexandria database", "space_group": "P-3m1", "cell": {"a": 6.182, "c": 7.595}, "sites": [["Ba", "1a", 0, 0, 0], ["Ba", "2d", "1/3", "2/3", 0.3499], ["Ca", "1b", 0, 0, 0.5], ["Pu", "2d", "1/3", "2/3", 0.8354], ["O", "3e", 0.5, 0, 0], ["O", "6i", 0.1747, 0.8253, 0.6762]]}}, "values": {"formation_energy_eV_per_atom": -3.215, "energy_above_hull_meV_per_atom": 0, "band_gap_eV": 1.91, "gap_is_direct": true, "least_direct_gap_eV": 1.91, "density_g_per_cm3": 7.31, "volume_Å3_per_atom": 16.41, "magnetic_order": "antiferromagnetic", "kind_of_order_is_decided_in_this_method": true, "net_moment_μB_per_formula_unit": 0.0, "band_gap_with_spin_orbit_eV": 1.92, "dimensions_of_bonding": 3, "is_polar": false, "nearest_neighbours_Å": {"Pu–O": 2.08, "Ca–O": 2.31, "Ba–O": 2.74}, "neighbours": {"Ba1": "12 O (3 at 2.74, 6 at 3.08 and 3 at 3.41 Å) [distorted BaO₁₂ cuboctahedron]", "Ba2": "12 O at 2.81 to 3.35 Å [BaO₁₂ cuboctahedron]", "Ca": "6 O at 2.31 Å [CaO₆ octahedron, angles 81 to 100°]", "Pu": "6 O (3 at 2.08 and 3 at 2.19 Å) [PuO₆ octahedron]", "O1": "2 Pu at 2.19 Å (162° apart) and 4 Ba (1 at 2.74, 2 at 3.19 and 1 at 3.41 Å)", "O2": "1 Pu at 2.08 Å, 1 Ca at 2.31 Å and 4 Ba at 2.81 to 3.35 Å"}, "shortest_distances_of_other_pairs_Å": {"Ba–Pu": 3.66, "Ba–Ca": 3.72}, "lowest_mixture_of_other_formulas": [{"formula": "Ba2CaPuO6", "space_group": "P2_1/c", "share_of_atoms": 0.667, "formation_energy_eV_per_atom": -3.132, "structure_is_by_analogy": true}, {"formula": "BaPuO3", "space_group": "Pnma", "share_of_atoms": 0.333, "formation_energy_eV_per_atom": -3.381, "structure_is_from": "the Materials Project"}], "energy_above_that_mixture_meV_per_atom": 0}, "notes_on_the_results": {"notes": ["The crystal's relaxation began in space group P-3m1 with 15 atoms in the primitive cell, and didn't keep that symmetry.", "Through its 12 O, Ba1 shares faces with 6 Ba, 2 Ca and 6 Pu, and corners with 12 Ba. Through its 12 O, Ba2 shares faces with 6 Ba, 3 Ca and 5 Pu, and corners with 12 Ba. Through its 6 O, Ca shares faces with 8 Ba, and corners with 6 Pu. Through its 6 O, Pu shares faces with 8 Ba, and corners with 3 Ca and 3 Pu (Pu–O–Pu 162°).", "Occupations of the f shells' natural orbitals, out of 1 for each spin, with U = 1 eV on Pu: Pu, majority 0.99, 0.98 × 2, 0.32, 0.31 × 2, 0.02 and minority 0.21, 0.20 × 2, 0.08 × 3, 0.00. These 5f orbitals are found without spin–orbit coupling, which would mix them, so the real states are combinations of them.", "The electrons with a U may settle in several states, and this is the lowest that a search found in this cell. The orbitals with a U have less symmetry than the starting structure, and the atoms were free to follow. An order of f orbitals can distort a crystal far more here than it really does."]}, "run_times": {"relaxation_and_ground_state": ["The learned potential PET-OMat, first guess at the structure, which DFT may not use (15 atoms): 9 s on 4 vCPUs (AMD EPYC).", "r²SCAN+U single point, 13 runs: from 25 s (15 atoms, 36 k-points, light settings) to 7.0 min (15 atoms, 144 k-points, spin-polarised) on 4 vCPUs (Intel Xeon), summing to 30 min.", "r²SCAN+U single point, 6 runs (spin-polarised): from 27 s (15 atoms, 36 k-points) to 2.4 min (30 atoms, 72 k-points) on 16 vCPUs (Intel Xeon), summing to 9.3 min.", "r²SCAN+U search for the lowest filling of the orbitals, 3 runs (spin-polarised, light settings): from 57 s (30 atoms, 9 k-points) to 9.2 min (15 atoms, 18 k-points) on 4 vCPUs (Intel Xeon), summing to 19 min.", "r²SCAN+U relaxation, 3 runs (15 atoms, 36 k-points, spin-polarised): from 29 s (2 steps) to 5.0 min (20 steps) on 16 vCPUs, summing to 6.5 min.", "r²SCAN+U single point with band energies, 3 runs (30 atoms, spin-polarised): from 40 s (36 k-points, bands at 5 k-points) to 2.3 min (72 k-points, bands at 27 k-points) on 16 vCPUs (Intel Xeon), summing to 5.0 min.", "r²SCAN+U+SOC single point with band energies (30 atoms, 36 k-points, bands at 5 k-points): 3.8 min on 16 vCPUs (Intel Xeon).", "Together these used 9.8 vCPU-hours."]}}